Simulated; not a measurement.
{"property": "adsorption energy", "adsorbate": "MoO2Cl2", "adsorbate_name": "dichlorodioxomolybdenum", "adsorbate_formula": "Cl2MoO2", "surface": "bare Cu(100)", "series": ["Adsorption of compounds of Mo on bare Cu(100), changing the ligands", "Adsorption of MoO2Cl2 on bare Cu, changing the face"], "definition": "The energy of the slab with one adsorbate, less those of the relaxed clean slab and the free adsorbate, so that a negative one means binding. It has no zero-point, thermal or spin–orbit term.", "method": "Plane-wave PAW DFT, with a dipole correction and Gaussian smearing of 0.2 eV, extrapolated to none. r²SCAN+rVV10 relaxed the slabs at a cutoff of 570 eV with a shifted 2×2 mesh, and their energies are single points with a shifted 4×4 mesh. rev-vdW-DF2 and vdW-DF2 each relaxed the lowest structure and its references again, with no search of its own (so a looser form may be lower in it) and with the slab scaled to its own lattice, at 510 eV (570 for vdW-DF2). The free adsorbate is in a box, at Γ with 0.01 eV of smearing. The DFT code's cutoffs are the middle of a smooth edge, and its single points have its search for lower electronic states. The slab's runs have no spin, and that with the adsorbate was tested for a magnetic state.", "slab": "The slab was cut from the bulk crystal, with 4 atomic layers. The lowest 2 are held at the bulk's places. Its cell has 64 Cu, and one adsorbate on one side, which is 0.99 per nm².", "search": "The learned potential PET-MAD with D3 and another learned potential proposed poses from 208 starts and 48 further moves. DFT took a few steps in 13 trials, and went on to relax 4. The search was for the whole molecule, and didn't look for its reactions, whose products may lie much lower. Starts were put in contact, so a barrier may lie between the gas and a structure here.", "known_errors": "Against 16 measured energies of NH₃ and small organic molecules on Cu, Ag, Au and Pt, r²SCAN+rVV10 failed our check. It missed them by 0.22 eV on average (31% of their mean), always binding too strongly, and changes between like cases by 0.22 eV (42%). The other methods' errors in the energies were 11% in rev-vdW-DF2, 34% in vdW-DF2 and 55% in RPBE (4 cases). None of those adsorbates had Cl or Mo. Against the RPA on its own structures, on Cu, Ru, Mo and TiN, r²SCAN+rVV10 bound molecules more strongly by 0.42 eV on average (44%, in 38 cases), and atoms and radicals by 0.45 eV (12%, in 17). rev-vdW-DF2 did so by 21% and 13%. In 70 random cases, two searches that were at least as thorough as this one differed by over 0.05 eV in five (by up to 1.2 eV, or about 50%), and in a sixth only one of them found a minimum with the molecule whole. So a lower structure is missed in a few per cent or more. In 25 cases, 1.3 to 2 times the area moved the energy by 0.02 eV on average (1%), and 0.19 at most. On ten metallic faces two more held layers moved CO's and O's energies by 0.06 eV on average (2%), and by 0.13 at most.", "adsorption_energy_eV": {"r²SCAN+rVV10": -2.1, "rev-vdW-DF2": -1.47, "vdW-DF2": -0.85}, "agreement": "The 3 functionals agree on the sign. They span 1.25 eV, or 60% of r²SCAN+rVV10's value.", "lower_product_from_another_start": {"about": "So in r²SCAN+rVV10 the whole adsorbate is at best metastable. The barrier to this wasn't calculated and may be high, and other products may lie lower.", "binding": "It is split into ClMoO2 (bonded to the surface's Cu) and Cl (bonded to the surface's Cu). Within the adsorbate 1 Mo–Cl bond opened.", "energy_from_the_same_zero_eV": {"r²SCAN+rVV10": -2.49, "rev-vdW-DF2": -1.76, "vdW-DF2": -1.0}}, "log10_of_the_desorption_rate_per_s": {"about": "Only an estimate, which takes the binding energy for the barrier. Its prefactor of 1e16 per second is assumed, and could be off by two or three powers of ten. Each 0.1 eV of error in the energy is about another, and r²SCAN+rVV10 mostly binds too strongly, so the true rate is probably higher, and may lie outside the range. A reaction may come first.", "150 °C": {"r²SCAN+rVV10": -9, "range_over_the_functionals": [-9, 6]}, "300 °C": {"r²SCAN+rVV10": -2, "range_over_the_functionals": [-2, 9]}}, "in_r²SCAN+rVV10": {"geometry": {"about": "A bond here is a distance within 0.4 Å of the sum of two covalent radii, or 0.3 Å with H.", "binding": "Its Mo is bonded to 1 Cu of the surface; 1 of its Cl is bonded to 2 Cu of the surface; 1 of its O is bonded to 1 Cu of the surface; 1 of its O is bonded to 2 Cu of the surface.", "bonds_to_the_surface": {"adsorbate Mo (which had bonds to 2 Cl and 2 O) to surface Cu": {"ang": [2.55], "bond_index_ICOBI": [0.32]}, "adsorbate Cl (which had bonds to 1 Mo) to surface Cu": {"ang": [2.33, 2.48], "bond_index_ICOBI": [0.17, 0.1]}, "adsorbate O (which had bonds to 1 Mo) to surface Cu": {"ang": [1.99, 2.04, 2.09], "bond_index_ICOBI": [0.17, 0.14, 0.13]}}, "height_of_its_lowest_O_over_the_outermost_Cu_ang": 1.68, "its_most_changed_bonds_free_and_adsorbed_ang": {"Mo–Cl": [[2.249, 2.639], [2.249, 2.272]], "Mo–O": [[1.675, 1.783], [1.675, 1.734]]}, "largest_move_in_the_slab_but_for_H_ang": {"Cu": 0.13}, "shortest_distance_to_its_periodic_images_ang": 6.25}, "parts_of_the_energy_eV": {"straining_the_slab": 0.16, "straining_the_adsorbate": 2.35, "between_its_periodic_images_without_the_slab": 0.0, "joining_the_two_in_those_shapes": -4.61}, "rVV10's_term_within_the_whole_eV": -0.54, "bader_charges_e": {"net_on_the_adsorbate's_atoms": -0.98, "at_its_closest_bonds_before_and_after": {"adsorbate Mo (which had bonds to 2 Cl and 2 O)": [2.46, 1.98], "adsorbate O (which had bonds to 1 Mo)": [-0.75, -0.88], "adsorbate Cl (which had bonds to 1 Mo)": [-0.48, -0.58], "surface Cu": [-0.02, 0.01]}}, "dipole_of_the_free_adsorbate_debye": 1.22, "work_function_clean_and_covered_eV": [4.66, 5.15], "d_band_centre_of_the_clean_site_from_the_fermi_level_eV": {"Cu": -2.5}, "vibrations": {"about": "Harmonic and unscaled. The slab is fixed but for atoms bonded to the adsorbate (unless 6.5 or more times as heavy as their partner), so some modes are partly the slab's. The zero-point change is with all of it fixed. The adsorbed list has only modes with over 12% of their kinetic energy on the adsorbate, so it may lack the Cu–Mo stretching against the surface, in which mostly the slab's lighter atom moves. Modes against the surface are rough, and those under 100 cm⁻¹ aren't listed.", "free_per_cm": [1036, 1007, 458, 440, 344, 240, 207, 177, 117], "adsorbed_per_cm": [852, 745, 405, 328, 309, 293, 244, 228, 202, 186, 176, 169, 165, 158, 155, 147, 143, 142, 126, 120, 114, 100], "change_of_zero_point_energy_on_adsorption_eV": 0.0}, "other_relaxed_structures": [{"binding": "Its Mo is bonded to 2 Cu of the surface; 1 of its Cl is bonded to 2 Cu of the surface; 1 of its O is bonded to 2 Cu of the surface; 1 of its Cl is bonded to 1 Cu of the surface.", "closest_bonds": ["adsorbate Mo (which had bonds to 2 Cl and 2 O) to surface Cu, 2.54 Å", "adsorbate Cl (which had bonds to 1 Mo) to surface Cu, 2.30 Å"], "energy_from_the_same_zero_eV": -2.0}], "structure": {"about": "In Å, from the slab's nearest atom, with z along the outward normal.", "cell_ang": [[10.07, 0.0, 0.0], [0.0, 10.07, 0.0], [0.0, 0.0, 26.0]], "adsorbate": ["Mo -1.57 -0.98 2.06", "O -1.28 -2.68 1.59", "O -0.03 -0.19 1.99", "Cl -2.63 -1.16 4.06", "Cl -2.81 1.34 1.98"], "nearest_atoms_of_the_slab": ["Cu 0.00 0.00 0.00", "Cu -0.02 -2.64 -0.02", "Cu -2.63 -2.58 0.00", "Cu -2.58 2.51 -0.02", "Cu -2.67 -0.07 -0.05", "Cu -0.07 -5.13 -0.13", "Cu -2.60 -5.09 -0.13", "Cu 2.48 -0.05 -0.12", "Cu -5.14 2.47 -0.11", "Cu -0.04 2.50 -0.12", "Cu -5.15 -0.08 -0.13", "Cu -1.33 -3.81 -1.84", "Cu -1.32 -1.30 -1.79"]}}, "as_the_other_functionals_relaxed_it": {"rev-vdW-DF2": {"lattice_longer_by_percent": 1.3, "bond_from_its_Mo_to_Cu_ang": 2.57}, "vdW-DF2": {"lattice_longer_by_percent": 5.4, "binding": "Its Mo is bonded to 1 Cu of the surface; 1 of its Cl is bonded to 1 Cu of the surface; 1 of its O is bonded to 1 Cu of the surface; 1 of its O is bonded to 2 Cu of the surface.", "bond_from_its_Mo_to_Cu_ang": 2.65}}, "orbital_levels_from_the_vacuum_eV": {"about": "An empty level within 1.2 eV of the vacuum is left out.", "r²SCAN+rVV10": {"free_adsorbate": {"highest_filled": -8.68, "lowest_empty": -4.51}}}, "runs_below": "They are those on the slab with its adsorbate, and any that ran out of memory. The references' had like inputs, and are left out with their warnings. The first steps were stopped after six on purpose, which the DFT code can call a failure.", "run_times": ["relaxations with a learned potential, and not DFT (69 atoms): 16 s on one shared H100.", "search for poses with the learned potential PET-MAD-S 1.6.0 and D3 (69 atoms): 1,335 s on 16 vCPUs (AMD EPYC).", "r²SCAN+rVV10 first steps from several poses in the DFT code, 4 runs (69 atoms): 486 to 852 s each on 8 vCPUs (AMD EPYC).", "r²SCAN+rVV10 relaxation, 4 runs (69 atoms): 94 to 235 s each on 8 vCPUs (AMD EPYC).", "r²SCAN+rVV10 forces at displaced structures, for vibrations, in the DFT code (69 atoms): 4,791 s on 8 vCPUs (AMD EPYC).", "r²SCAN+rVV10 single point (69 atoms): 590 s on 32 vCPUs (AMD EPYC).", "r²SCAN+rVV10 single point, 2 runs (69 atoms): 249 to 318 s each on 16 vCPUs (AMD EPYC).", "rev-vdW-DF2 relaxation, 2 runs (69 atoms): 170 to 237 s each on 8 vCPUs (AMD EPYC).", "rev-vdW-DF2 single point, 2 runs (69 atoms): 102 to 104 s each on 16 vCPUs (AMD EPYC).", "vdW-DF2 relaxation, 2 runs (69 atoms): 299 to 839 s each on 8 vCPUs (AMD EPYC).", "vdW-DF2 single point, 2 runs (69 atoms): 168 to 171 s each on 16 vCPUs (AMD EPYC)."]}